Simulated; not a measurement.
{"formula": "Ca2MgF6", "space_group": "P4_2/mnm", "property": "effective masses", "method": {"name": "r²SCAN without spin–orbit coupling or phonons, as the bare bands' conductivity masses, averaged over each edge's carriers at 300 K", "program": "The DFT code and BoltzTraP2 26.3.1", "known_error": "We have no test on bands as narrow as its holes', whose masses depend strongly on the functional, and whose real carriers often hop as small polarons, while in our tests the electrons' masses of 12 semiconductors were 8% off HSE06's."}, "notes": ["A carrier's mass is the harmonic mean over directions.", "The distance to the next band is the least at one k-point, among the states within 0.1 eV of the edge.", "The remaining notes are on the crystal's structure and ground state.", "The gap of a halide in r²SCAN is typically 25 to 35% too narrow, by our tests."], "structure": {"cell": {"a": 4.995, "c": 10.111}, "sites": [["Ca", "4e", 0, 0, 0.334], ["Mg", "2a", 0, 0, 0], ["F", "4f", 0.2846, 0.2846, 0], ["F", "8j", 0.315, 0.315, 0.349]], "relaxed_in": "r²SCAN", "starting_structure": "a calculated one from the Alexandria database"}, "values": {"electron_mass_mₑ": 0.6, "electron_masses_by_direction_mₑ": {"in the ab plane": 0.6, "along c": 0.61}, "electron_density_of_states_mass_mₑ": 0.6, "effective_density_of_conduction_states_at_300_K_per_cm3": 1.2e+19, "conduction_bottom_at": "Γ", "distance_to_the_next_conduction_band_eV": 1.23, "hole_mass_mₑ": 5.5, "hole_masses_by_direction_mₑ": {"in the ab plane": 5.5, "along c": 5.5}, "hole_density_of_states_mass_mₑ": 5.1, "effective_density_of_valence_states_at_300_K_per_cm3": 2.9e+20, "valence_top_at": "Γ", "distance_to_the_next_valence_band_eV": 0.0}, "ground_state": {"method": "r²SCAN", "program": "dft", "energy_above_hull_meV_per_atom": 70, "magnetic_order": "none"}, "run_times": {"this_property": ["r²SCAN single point with band energies (18 atoms, 75 k-points, bands at 30 k-points): 17 s on 4 vCPUs (AMD EPYC).", "r²SCAN single point with band energies, 4 runs (18 atoms, 75 k-points): from 10 s (bands at 85 k-points) to 14 s (bands at 320 k-points) on 16 vCPUs (AMD EPYC), summing to 48 s.", "BoltzTraP2, band interpolation and Boltzmann transport (18 atoms, 9 bands, 164 irreducible k-points): 5 s on 4 vCPUs (AMD EPYC).", "Together these used 14 vCPU-minutes."]}}